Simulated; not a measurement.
{"material": "a (001) superlattice of rock-salt MgO and CaO, with 2 and 2 planes of cations in turn, stress-free", "wanted": "its energy against competing phases", "series": ["a (001) superlattice of rock-salt MgO and another oxide, with 2 and 2 planes of cations in turn, stress-free: that oxide changes", "a (001) superlattice of rock-salt MgO and CaO, stress-free: the number of planes of each changes", "a (hkl) superlattice of rock-salt MgO and CaO, with 2 and 2 planes of cations in turn, stress-free: the layers' plane changes"], "method": "Plane-wave PAW DFT in VASP 6.6.1 (a patched build, r10), at 0 K and without spin, in a neutral periodic cell, Mg₄Ca₄O₈. It has a cutoff of 600 eV, mostly the GW potentials, a correction for Pulay stress, and 18 k-points, moved a quarter of a step off Γ. The learned potential PET-MAD searched for distortions from 34 shaken starts, and PBEsol relaxed its lowest minimum. Each functional relaxed the atoms and the lattice itself, and went on downhill wherever a vibration at Γ was unstable, alone or with a strain, whose stiffness was taken from the learned potential. So only distortions with this cell's period were tried. Each other phase has its own search and relaxations, in a cell and on a k-mesh of its own. HSE06's energies are for the r²SCAN+rVV10 structures, as PBEsol's on a fine k-mesh plus the hybrid's change from it on a coarse one.", "definitions": "A formula unit is that of the undoped host, MgO, with its share of any added or missing atoms. Energies have no zero-point or thermal part, and no surfaces. A cell's framework is the bonds of the cations on Mg's sites, up to 1.3 times each one's mean length. The cell counts as its phase while it keeps most of the ideal framework's bonds, gains few others, and keeps roughly its shape, so it may be tilted, distorted, or rebuilt around a dopant. Coordinations are Hoppe's effective ones. Other compounds of these elements, which weren't tried, may lie lower.", "known_errors": ["Against measurements, where the first method is judged by marks that were set beforehand.", "Whether (Be,Mg)O films grow as rock salt or as wurtzite, in r²SCAN+rVV10, PBEsol, the LDA and HSE06: it's right in 2, 2, 2 and 2 of 2 (mark 100%). That passes.", "No superlattice has a check against measurements.", "No energy of splitting has a check against measurements.", "In four cases, finer k-meshes moved these energies by up to 1.5 meV per formula unit (6% of that difference), and HSE06's by up to 4 meV (1% of that one).", "The learned potential slightly favours polar forms. Of the first 135 cells that were searched again from another seed, two ended lower, by 1 and 4 meV per formula unit. "], "a_formula_unit_could_split_into": {"rock-salt MgO": 0.5, "rock-salt CaO": 0.5}, "its energy over the compounds into which it could split, in meV per formula unit": {"r²SCAN+rVV10": 237.4, "PBEsol": 194.4, "LDA": 206.1, "HSE06": 228.3, "methods_agree_on_the_sign": "yes"}, "each_phase_in_r²SCAN+rVV10": {"rock-salt": {"space_group": "P4/nmm", "a_b_c_A": [4.57, 4.57, 4.451], "volume_per_formula_unit_A3": 23.24, "mean_bond_A_and_coordination": {"Mg": [2.183, 5.5], "Ca": [2.298, 5.8]}, "framework's_bonds": {"ideal": 48, "lost": 0, "new": 0}, "largest_shift_from_an_ideal_site_A": 0.16, "HSE06_gap_eV": 5.7}, "rock-salt MgO": {"space_group": "Fm-3m", "a_b_c_A": [4.187, 4.187, 4.187], "volume_per_formula_unit_A3": 18.35, "mean_bond_A_and_coordination": {"Mg": [2.093, 6.0]}, "framework's_bonds": {"ideal": 48, "lost": 0, "new": 0}, "largest_shift_from_an_ideal_site_A": 0.0, "HSE06_gap_eV": 6.66}, "rock-salt CaO": {"space_group": "Fm-3m", "a_b_c_A": [4.777, 4.777, 4.777], "volume_per_formula_unit_A3": 27.25, "mean_bond_A_and_coordination": {"Ca": [2.388, 6.0]}, "framework's_bonds": {"ideal": 48, "lost": 0, "new": 0}, "largest_shift_from_an_ideal_site_A": 0.0, "HSE06_gap_eV": 5.34}}, "run_times": ["a search with the learned potential PET-MAD, 3 runs (16 atoms): 26 to 34 s each on 16 vCPUs (AMD EPYC).", "PBEsol relaxation in VASP, 6 runs (16 atoms): 27 to 160 s each on 16 vCPUs (AMD EPYC, Intel Xeon).", "PBEsol forces on displaced atoms in VASP, 3 runs (16 atoms): 86 to 524 s each on 16 vCPUs (AMD EPYC).", "r²SCAN+rVV10 relaxation in VASP, 3 runs (16 atoms): 439 to 951 s each on 16 vCPUs (AMD EPYC).", "PBEsol permittivity and Born charges by perturbation theory in VASP, 4 runs (16 atoms): 111 to 528 s each on 16 vCPUs (AMD EPYC, Intel Xeon).", "r²SCAN+rVV10 forces on displaced atoms in VASP, 3 runs (16 atoms): 383 to 694 s each on 16 vCPUs (AMD EPYC).", "r²SCAN+rVV10 relaxation under constant forces in VASP (16 atoms): 354 s on 16 vCPUs (AMD EPYC).", "r²SCAN+rVV10 levels on a fine mesh in VASP (16 atoms): 283 s on 16 vCPUs (AMD EPYC).", "PBEsol relaxation under constant forces in VASP (16 atoms): 49 s on 16 vCPUs (Intel Xeon).", "PBEsol levels on a fine mesh in VASP, 4 runs (16 atoms): 38 to 220 s each on 16 vCPUs (AMD EPYC, Intel Xeon).", "LDA relaxation in VASP, 3 runs (16 atoms): 36 to 184 s each on 16 vCPUs (AMD EPYC, Intel Xeon).", "LDA forces on displaced atoms in VASP, 3 runs (16 atoms): 42 to 255 s each on 16 vCPUs (AMD EPYC).", "LDA permittivity and Born charges by perturbation theory in VASP (16 atoms): 251 s on 16 vCPUs (Intel Xeon).", "LDA relaxation under constant forces in VASP (16 atoms): 78 s on 16 vCPUs (Intel Xeon).", "LDA levels on a fine mesh in VASP (16 atoms): 244 s on 16 vCPUs (AMD EPYC).", "HSE06 single point in VASP, 3 runs (16 atoms): 140 to 286 s each on 32 vCPUs (AMD EPYC, Intel Xeon).", "dielectric-dependent hybrid single point in VASP (16 atoms): 329 s on 32 vCPUs (AMD EPYC)."]}